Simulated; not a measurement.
{"formula": "Li3AlAs2", "space_group": "Ibam", "property": "band gap", "method": {"name": "HSE06, without phonons or spin–orbit coupling, but for the values that name the coupling", "program": "dft", "known_error": "In our tests on 150 semiconductors to which it gave 1 to 4 eV, HSE06 missed the measured gap by 0.3 eV on average, and was up to about 1 eV too narrow in ionic ones."}, "notes": ["HSE06's band edges were sought on its k-mesh, at points where the ground state's bands lie at or near their edges, and where its own levels pointed to a narrower gap. So a place that symmetry doesn't fix is usually taken from those bands, and is only rough.", "Coordinates of k are in the reciprocal axes of the conventional cell."], "values": {"band_gap_eV": 1.71, "gap_type": "indirect", "valence_top_at": "Γ", "conduction_bottom_at": "zone-boundary point k = (0, 1, 0)", "least_direct_gap_eV": 2.0, "least_direct_gap_at": "near k = (0, 0.22, 0)", "band_gap_with_spin_orbit_eV": 1.67}, "structure": {"cell": {"a": 5.624, "b": 12.885, "c": 5.904}, "sites": [["Li", "4a", 0, 0, 0.25], ["Li", "8j", 0.2454, 0.1813, 0], ["Al", "4b", 0.5, 0, 0.25], ["As", "8j", 0.2326, 0.3831, 0]], "relaxed_in": "r²SCAN", "starting_structure": "a calculated one, made by putting other elements into a structure from the Materials Project or the Crystallography Open Database and relaxing it with the learned potential PET-OMat"}, "ground_state": {"method": "r²SCAN", "program": "dft", "energy_above_hull_meV_per_atom": 0, "band_gap_eV": 1.54, "magnetic_order": "none"}, "notes_on_the_results": {"notes": ["The gap with spin–orbit coupling is HSE06's, less the 0.04 eV that the coupling takes from the gap in r²SCAN on this structure."]}, "run_times": {"this_property": ["HSE06 single point with band energies (12 atoms, 48 k-points, bands at 3 k-points): 18 s on 16 vCPUs (AMD EPYC).", "r²SCAN+SOC single point with band energies (12 atoms, 48 k-points, with a search for the band edges over many further k-points): 17 s on 16 vCPUs (Intel Xeon).", "Together these used 9.3 vCPU-minutes.", "Of these, the runs added for a study of the band edges with spin–orbit coupling (methods run: r²SCAN+SOC) used 4.5 vCPU-minutes.", "A calculation may also rest on runs that weren't added for it."]}}